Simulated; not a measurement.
{"formula": "Ba2ZnTeO6", "space_group": "R-3m", "property": "point defect", "of": {"defect": "O vacancy", "site": ["O", "18h", 0.1531, 0.8469, 0.4598]}, "method": {"name": "r²SCAN supercell at one k-point, searched from several starting structures in PBEsol, corrected for its size, and set against HSE06's band edges", "program": "VASP 6.6.1, with our DFT code for the band edges and the permittivity, and pydefect 0.10.1 for the correction", "known_error": "Seven anion vacancies' levels were 0.6 eV from measured ones on average; formation energies were 0.5 eV off for Schottky and Frenkel pairs, nearly all in halides, and a like calculation of neutral oxygen vacancies was 0.8 eV off."}, "notes": ["The remaining notes are on the crystal's structure and ground state.", "The gap in r²SCAN is typically 20 to 30% too narrow, by our tests."], "caution": "Some of these results are doubtful; see the notes after them.", "values": {"stable_charges": null, "transition_levels": null, "formation_energy_with_fermi_level_at_valence_band_top_eV": null, "formation_energy_with_fermi_level_in_mid_gap_eV": null}, "structure": {"cell": {"a": 5.835, "c": 28.715}, "sites": [["Ba", "6c", 0, 0, 0.1276], ["Ba", "6c", 0, 0, 0.2812], ["Zn", "6c", 0, 0, 0.4032], ["Te", "3a", 0, 0, 0], ["Te", "3b", 0, 0, 0.5], ["O", "18h", 0.1531, 0.8469, 0.4598], ["O", "18h", 0.1553, 0.8447, 0.0391]], "relaxed_in": "r²SCAN", "starting_structure": "a calculated one from the Materials Cloud three-dimensional crystals database, as copied in the data set Massive Atomic Diversity"}, "ground_state": {"method": "r²SCAN", "program": "our DFT code", "energy_above_hull_meV_per_atom": 0, "magnetic_order": "none"}, "notes_on_the_results": {"notes": ["Charges from +2 to 0 were calculated, in a supercell of 60 atoms whose images lie 10.1 Å apart. There, at one mean-value k-point, away from Γ, VASP relaxed seven defect structures with PBEsol, and then, with r²SCAN, the best at each charge that the defect held. A relaxation stops, often at its first step in the second functional, once it is predicted to gain under 4 meV more in the first or 8 meV in the second, and that gain is counted. One that runs out of steps may have up to 50 meV left. The size correction (after Kumagai and Oba) uses a static permittivity of 17 to 23 by axis. Of two sites it is on the one that is lowest at a charge of +2, by 0.30 eV in PBEsol. Its other charges were started only there, and on another site its levels may differ.", "The band edges are HSE06's, by our DFT code, 3.8 eV apart. Aligned by the mean electrostatic potential, HSE06's valence-band top lies 0.84 eV below r²SCAN's, and its conduction-band bottom 0.27 eV above r²SCAN's, whose gap is 2.72 eV with the supercell's settings. These values leave out spin–orbit coupling, which hardly changes the ground state's gap. Unless it is said below, a deep level stays put while those edges move, so its depth changes by that edge's shift.", "The defect's levels aren't settled, since the perfect crystal itself gains by the distortion that the defect sets off.", "What follows is what came out all the same, and none of it is settled. Started from the distortion around one of the defect's states, the perfect supercell falls by 0.13 eV in PBEsol, and each state's energy may hold a gain of that kind. As the Fermi level rises through the gap, the defect's charge goes from +2 to +1, then 0. (+2/+1) lies 2.19 eV above the valence-band top and 1.65 eV below the conduction-band bottom. (+1/0) lies 2.23 eV above the valence-band top and 1.61 eV below the conduction-band bottom.", "At a charge of +2, its nearest Te (at first 1.93 Å away) moves about 0.2 Å outwards, and its nearest Zn (at first 2.24 Å away) moves about 0.1 Å outwards. At a charge of +1, with one unpaired electron and 93% of the atoms' spin on one Te and four O, its nearest Te (at first 1.93 Å away) moves about 0.05 Å inwards, and its nearest Zn (at first 2.24 Å away) moves about 0.1 Å outwards. At a charge of 0, its nearest Te (at first 1.93 Å away) moves about 0.2 Å inwards, and its nearest Zn (at first 2.24 Å away) moves about 0.1 Å outwards.", "Formation energy, not settled: 0.75 eV with the Fermi level in mid-gap (−3.09 eV at the valence-band top and 1.33 eV at the conduction-band bottom), under the conditions of growth that favour the defect most, with a chemical potential, counted from the element at 0 K, of −2.10 eV for O, in equilibrium with solid ZnO from the Materials Project, solid Ba₃TeO₆ (structure by analogy) and solid BaTe from the Materials Project. Under the conditions that favour it least, it costs 1.00 eV more. Where the energy is below zero, the defect would form until it had moved the Fermi level.", "At a charge of +1 the defect can capture a hole from the valence-band top, which frees 2.19 eV. Its luminescence isn't settled, since its levels aren't, so these numbers are only for information. The atoms then move, by 4.7 amu^½ Å in mass-weighted distance, and give 1.47 eV to phonons, so the emission peaks at 0.72 eV. Of that relaxation, 0.36 eV is the correction for the cell's size, mostly for the ions' polarisation beyond it. The motion and its forces are only those within the cell. By the forces that set off that motion, the phonons' mean energy is 43 meV, and so the Huang–Rhys factor is 34. That makes the band 0.59 eV wide at half its height in the cold, and 0.72 eV at 300 K. The two states' parabolas cross 0.09 eV up, which is the classical barrier to capture without light. Any error in HSE06's gap passes into these energies.", "No run was made at a negative charge, since the search stops where PBEsol shows no level of the defect's own for more electrons, so such a state isn't ruled out.", "Another form of this crystal is 1 meV per atom lower, so this one may be unstable to a distortion that this supercell can't hold."]}, "run_times": {"this_property": ["Our DFT code, r²SCAN single point (20 atoms, 32 k-points): 9 s on 4 vCPUs (AMD EPYC).", "Our DFT code, HSE06 single point (20 atoms, 32 k-points): 55 s on 16 vCPUs (Intel Xeon).", "Our DFT code, r²SCAN single point with band energies (20 atoms, 64 k-points, bands at 4 k-points): 11 s on 4 vCPUs (AMD EPYC).", "Our DFT code, r²SCAN DFPT Γ-point phonons, permittivity and Born charges with their ground state (20 atoms, 64 k-points, further k-points of its own for the field's response): 51 s on 16 vCPUs (AMD EPYC).", "pydefect, finite-size charge corrections, 9 runs: 2 to 3 s each on 4 vCPUs, summing to 22 s.", "Its runs, timed or not, include those on the perfect crystal, and any on an element, but not those behind its hull of competing phases."]}}